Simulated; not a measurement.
{"series": "GaN with n La on cation sites, in a cell of 48 formula units, as a film at +1% strain", "what_changes": "the number n", "about": "These values are gathered from the members' own records, and the series may have further members that aren't given here. A pair of members is compared in the methods that have both. The methods disagree on it if two put it in opposite orders, each by more than any stated margin, and it's otherwise too close to tell if one is within that margin. Signs are counted likewise. A percentage is null where the mean size is within the margin. Agreement between methods doesn't show that they're right.", "quantities": [{"quantity": "the wurtzite phase's gap, in eV", "methods_and_checks": ["DFT, from structures that the learned potential PET-MAD proposed. Each semilocal functional has its own relaxations, and any other method is a single point on those of r²SCAN+rVV10. A film is a bulk cell, strained from its own composition's stress-free wurtzite phase. The gap counts a defect's level. The nearest checks against measurements follow. The HSE06 gap, against AlScN, AlBN, AlYN and ZnMgO films: 12% off on 13 values (mark 10%); the changes are 39% off; 7 of 8 go the right way. This missed our marks."], "members": [{"member": "n = 0 (Ga48N48)", "r²SCAN+rVV10": 2.26, "r²SCAN": 2.26, "PBEsol": 1.79, "LDA": 2.04, "HSE06": 3.15, "G₀W₀@r²SCAN": 3.46}, {"member": "n = 4 (Ga44La4N48)", "r²SCAN+rVV10": 1.84, "r²SCAN": 1.84, "PBEsol": 1.4, "LDA": 1.58, "HSE06": 2.75}, {"member": "n = 8 (Ga40La8N48)", "r²SCAN+rVV10": 1.64, "r²SCAN": 1.64, "PBEsol": 1.22, "LDA": 1.36, "HSE06": 2.51}, {"member": "n = 16 (Ga32La16N48)", "r²SCAN+rVV10": 1.48, "r²SCAN": 1.49, "PBEsol": 1.1, "LDA": 1.18, "HSE06": 2.27}], "agreement": {"margin": 0.03, "all methods": {"on_each_member's_sign": {"agree": 4, "disagree": 0}, "on_each_pair's_order": {"agree": 6, "disagree": 0}}, "r²SCAN against r²SCAN+rVV10": {"on_each_member's_sign": {"agree": 4, "disagree": 0}, "on_each_pair's_order": {"agree": 6, "disagree": 0}, "mean_difference": 0.0025, "mean_absolute_difference_as_percent_of_the_mean_size": 0.1, "mean_absolute_difference_in_changes_between_members_as_percent_of_their_mean_size": 1.2}, "PBEsol against r²SCAN+rVV10": {"on_each_member's_sign": {"agree": 4, "disagree": 0}, "on_each_pair's_order": {"agree": 6, "disagree": 0}, "mean_difference": -0.427, "mean_absolute_difference_as_percent_of_the_mean_size": 23.7, "mean_absolute_difference_in_changes_between_members_as_percent_of_their_mean_size": 11.4}, "LDA against r²SCAN+rVV10": {"on_each_member's_sign": {"agree": 4, "disagree": 0}, "on_each_pair's_order": {"agree": 6, "disagree": 0}, "mean_difference": -0.265, "mean_absolute_difference_as_percent_of_the_mean_size": 14.7, "mean_absolute_difference_in_changes_between_members_as_percent_of_their_mean_size": 10.2}, "HSE06 against r²SCAN+rVV10": {"on_each_member's_sign": {"agree": 4, "disagree": 0}, "on_each_pair's_order": {"agree": 6, "disagree": 0}, "mean_difference": 0.865, "mean_absolute_difference_as_percent_of_the_mean_size": 47.9, "mean_absolute_difference_in_changes_between_members_as_percent_of_their_mean_size": 15.0}}}, {"quantity": "the barrier to uniform reversal by the layered hexagonal structure, in meV per formula unit", "methods_and_checks": ["DFT, from structures that the learned potential PET-MAD proposed. Each semilocal functional has its own relaxations, and any other method is a single point on those of r²SCAN+rVV10. A film is a bulk cell, strained from its own composition's stress-free wurtzite phase. A barrier is its top over the starting state, so it leaves out the larger climb from any lower structure on the way. Barriers have no measured values. The nearest checks against measurements follow, for r²SCAN+rVV10. The steepest slope of a uniform reversal's energy against its polarisation, in stress-free cells, against alloy films' coercive fields: 4.0 times as large on 9 values (mark 50%). This missed our marks. In clamped AlScN it's 6 times. Films switch by nuclei and moving walls. That slope's relative changes, against those of coercive fields: the changes are 39% off; 12 of 14 go the right way. This met our marks."], "members": [{"member": "n = 0 (Ga48N48)", "r²SCAN+rVV10": 534.7, "r²SCAN": 530.5, "PBEsol": 509.9, "LDA": 534.3, "HSE06": 536.4, "RPA@r²SCAN": 544.1}, {"member": "n = 4 (Ga44La4N48)", "r²SCAN+rVV10": 470.7, "r²SCAN": 461.8, "PBEsol": 444.2, "LDA": 467.6, "HSE06": 468.4}, {"member": "n = 8 (Ga40La8N48)", "r²SCAN+rVV10": 422.7, "r²SCAN": 412.5, "PBEsol": 396.9, "LDA": 418.7, "HSE06": 421.2}, {"member": "n = 16 (Ga32La16N48)", "r²SCAN+rVV10": 301.5, "r²SCAN": 281.7, "PBEsol": 284.3, "LDA": 305.4, "HSE06": 286.0}], "agreement": {"margin": 2.0, "all methods": {"on_each_member's_sign": {"agree": 4, "disagree": 0}, "on_each_pair's_order": {"agree": 6, "disagree": 0}}, "r²SCAN against r²SCAN+rVV10": {"on_each_member's_sign": {"agree": 4, "disagree": 0}, "on_each_pair's_order": {"agree": 6, "disagree": 0}, "mean_difference": -10.8, "mean_absolute_difference_as_percent_of_the_mean_size": 2.5, "mean_absolute_difference_in_changes_between_members_as_percent_of_their_mean_size": 6.4}, "PBEsol against r²SCAN+rVV10": {"on_each_member's_sign": {"agree": 4, "disagree": 0}, "on_each_pair's_order": {"agree": 6, "disagree": 0}, "mean_difference": -23.6, "mean_absolute_difference_as_percent_of_the_mean_size": 5.5, "mean_absolute_difference_in_changes_between_members_as_percent_of_their_mean_size": 3.9}, "LDA against r²SCAN+rVV10": {"on_each_member's_sign": {"agree": 4, "disagree": 0}, "on_each_pair's_order": {"agree": 6, "disagree": 0}, "mean_difference": -0.9, "mean_absolute_difference_as_percent_of_the_mean_size": 0.7, "mean_absolute_difference_in_changes_between_members_as_percent_of_their_mean_size": 3.5}, "HSE06 against r²SCAN+rVV10": {"on_each_member's_sign": {"agree": 4, "disagree": 0}, "on_each_pair's_order": {"agree": 6, "disagree": 0}, "mean_difference": -4.4, "mean_absolute_difference_as_percent_of_the_mean_size": 1.2, "mean_absolute_difference_in_changes_between_members_as_percent_of_their_mean_size": 7.0}}}, {"quantity": "the barrier on the lowest free path found, in meV per formula unit", "methods_and_checks": ["DFT, from structures that the learned potential PET-MAD proposed. Each semilocal functional has its own relaxations, and any other method is a single point on those of r²SCAN+rVV10. A film is a bulk cell, strained from its own composition's stress-free wurtzite phase. A barrier is its top over the starting state, so it leaves out the larger climb from any lower structure on the way. On a free path the rows of atoms needn't reverse in step, so its barrier depends on the cell's size. The main method is r²SCAN+rVV10. The other methods have only the saddle that is highest in the main one. Barriers have no measured values. The nearest checks against measurements follow, for r²SCAN+rVV10. The steepest slope of a uniform reversal's energy against its polarisation, in stress-free cells, against alloy films' coercive fields: 4.0 times as large on 9 values (mark 50%). This missed our marks. In clamped AlScN it's 6 times. Films switch by nuclei and moving walls. That slope's relative changes, against those of coercive fields: the changes are 39% off; 12 of 14 go the right way. This met our marks."], "members": [{"member": "n = 0 (Ga48N48)", "r²SCAN+rVV10": 121.4, "r²SCAN": 115.4, "PBEsol": 113.9, "LDA": 121.6, "HSE06": 113.6}, {"member": "n = 4 (Ga44La4N48)", "r²SCAN+rVV10": 86.3, "r²SCAN": 81.1, "PBEsol": 81.0, "LDA": 86.4, "HSE06": 79.9}, {"member": "n = 8 (Ga40La8N48)", "r²SCAN+rVV10": 64.9, "r²SCAN": 58.1, "PBEsol": 61.9, "LDA": 66.9, "HSE06": 56.4}, {"member": "n = 16 (Ga32La16N48)", "note": "Its own record lists a doubt. In r²SCAN no saddle was found near the free path's top, so it has no value there. In PET-MAD the free path passes through a structure 33 meV per formula unit below both polar states. The barrier that is given counts from the start, and the climb out of that structure is larger.", "r²SCAN+rVV10": 25.5, "PBEsol": 23.0, "LDA": 24.5, "HSE06": 25.2}], "agreement": {"margin": 2.0, "all methods": {"on_each_member's_sign": {"agree": 4, "disagree": 0}, "on_each_pair's_order": {"agree": 6, "disagree": 0}}, "PBEsol against r²SCAN+rVV10": {"on_each_member's_sign": {"agree": 4, "disagree": 0}, "on_each_pair's_order": {"agree": 6, "disagree": 0}, "mean_difference": -4.58, "mean_absolute_difference_as_percent_of_the_mean_size": 6.1, "mean_absolute_difference_in_changes_between_members_as_percent_of_their_mean_size": 5.6}, "LDA against r²SCAN+rVV10": {"on_each_member's_sign": {"agree": 4, "disagree": 0}, "on_each_pair's_order": {"agree": 6, "disagree": 0}, "mean_difference": 0.325, "mean_absolute_difference_as_percent_of_the_mean_size": 1.1, "mean_absolute_difference_in_changes_between_members_as_percent_of_their_mean_size": 2.9}, "HSE06 against r²SCAN+rVV10": {"on_each_member's_sign": {"agree": 4, "disagree": 0}, "on_each_pair's_order": {"agree": 6, "disagree": 0}, "mean_difference": -5.75, "mean_absolute_difference_as_percent_of_the_mean_size": 7.7, "mean_absolute_difference_in_changes_between_members_as_percent_of_their_mean_size": 8.4}, "r²SCAN against r²SCAN+rVV10": {"on_each_member's_sign": {"agree": 3, "disagree": 0}, "on_each_pair's_order": {"agree": 3, "disagree": 0}, "mean_difference": -6.0, "mean_absolute_difference_as_percent_of_the_mean_size": 6.6, "mean_absolute_difference_in_changes_between_members_as_percent_of_their_mean_size": 2.8}}}, {"quantity": "the polarisation that reverses by the layered hexagonal structure, in μC/cm²", "methods_and_checks": ["DFT, from structures that the learned potential PET-MAD proposed. Each semilocal functional has its own relaxations, and any other method is a single point on those of r²SCAN+rVV10. A film is a bulk cell, strained from its own composition's stress-free wurtzite phase. The nearest checks against measurements follow, for r²SCAN+rVV10. The polarisation, against the remanent one of AlScN, AlBN, AlYN, AlGdN, GaScN and ZnMgO films: 7% off on 15 values (mark 10%); the changes are 37% off; 6 of 6 go the right way. This met our marks."], "members": [{"member": "n = 0 (Ga48N48)", "r²SCAN+rVV10": 130.3, "r²SCAN": 129.8, "PBEsol": 129.9, "LDA": 132.6}, {"member": "n = 4 (Ga44La4N48)", "r²SCAN+rVV10": 122.5, "r²SCAN": 122.0, "PBEsol": 122.0, "LDA": 124.4}, {"member": "n = 8 (Ga40La8N48)", "r²SCAN+rVV10": 116.3, "r²SCAN": 115.7, "PBEsol": 115.6, "LDA": 117.9}, {"member": "n = 16 (Ga32La16N48)", "r²SCAN+rVV10": 106.4, "r²SCAN": 105.3, "PBEsol": 105.6, "LDA": 108.5}], "agreement": {"margin": 0.3, "all methods": {"on_each_member's_sign": {"agree": 4, "disagree": 0}, "on_each_pair's_order": {"agree": 6, "disagree": 0}}, "r²SCAN against r²SCAN+rVV10": {"on_each_member's_sign": {"agree": 4, "disagree": 0}, "on_each_pair's_order": {"agree": 6, "disagree": 0}, "mean_difference": -0.675, "mean_absolute_difference_as_percent_of_the_mean_size": 0.6, "mean_absolute_difference_in_changes_between_members_as_percent_of_their_mean_size": 2.4}, "PBEsol against r²SCAN+rVV10": {"on_each_member's_sign": {"agree": 4, "disagree": 0}, "on_each_pair's_order": {"agree": 6, "disagree": 0}, "mean_difference": -0.6, "mean_absolute_difference_as_percent_of_the_mean_size": 0.5, "mean_absolute_difference_in_changes_between_members_as_percent_of_their_mean_size": 1.8}, "LDA against r²SCAN+rVV10": {"on_each_member's_sign": {"agree": 4, "disagree": 0}, "on_each_pair's_order": {"agree": 6, "disagree": 0}, "mean_difference": 1.97, "mean_absolute_difference_as_percent_of_the_mean_size": 1.7, "mean_absolute_difference_in_changes_between_members_as_percent_of_their_mean_size": 3.0}}}]}